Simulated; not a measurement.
{"formula": "SrZnIn3", "space_group": "I4mm", "property": "electric field gradients and quadrupole couplings", "method": {"name": "r²SCAN", "program": "dft", "known_error": "In our tests on 74 crystals, 83 quadrupole couplings of various elements lay typically 10% from the measured ones, and within 25% four times in five, though small ones can be far off."}, "notes": ["The gradients are for atoms at rest. Vzz is the tensor's principal value of largest size. A coupling is the size of eQVzz/h, for the isotope's tabulated quadrupole moment Q (Stone, IAEA, INDC(NDS)-0833, 2021). A site's number counts its element's sites in the structure's order.", "Spin–orbit coupling is left out, which can move the gradients at and beside In. In our tests it moved some heavy elements' by next to nothing, and Bi's in Bi₂Se₃ by over half."], "caution": "Some of these results are doubtful; see the notes after them.", "structure": {"cell": {"a": 4.626, "c": 12.11}, "sites": [["Sr", "2a", 0, 0, 0], ["Zn", "2a", 0, 0, 0.3922], ["In", "2a", 0, 0, 0.6086], ["In", "4b", 0, 0.5, 0.2638]], "relaxed_in": "r²SCAN", "starting_structure": "a calculated one from the Materials Project"}, "values": {"sites": {"Sr": {"Vzz_1e21_V_per_m2": 2.06, "asymmetry": 0.0, "isotope": "87Sr", "quadrupole_coupling_size_MHz": 15.2, "highest_NQR_line_MHz": 2.54}, "Zn": {"Vzz_1e21_V_per_m2": -2.28, "asymmetry": 0.0, "isotope": "67Zn", "quadrupole_coupling_size_MHz": 6.72, "highest_NQR_line_MHz": 2.01}, "In1": {"Vzz_1e21_V_per_m2": -7.71, "asymmetry": 0.0, "Vzz_axis": "along c (towards a neighbouring Zn)", "isotope": "115In", "quadrupole_coupling_size_MHz": 144, "highest_NQR_line_MHz": 24.0}, "In2": {"Vzz_1e21_V_per_m2": -9.16, "asymmetry": 0.31, "Vzz_axis": "along c", "isotope": "115In", "quadrupole_coupling_size_MHz": 171, "highest_NQR_line_MHz": 28.3}}}, "ground_state": {"method": "r²SCAN", "program": "dft", "energy_above_hull_meV_per_atom": 0, "magnetic_order": "none"}, "notes_on_the_results": {"notes": ["By Löwdin's projections, In1's p orbital along the axis of Vzz holds 0.90 electrons, and the two across it 0.75 each on average; In2's p orbital along the axis of Vzz holds 0.89 electrons, and the two across it 0.68 each on average. These counts move charge from anions to cations, so they compare only between sites with like neighbours, and to about 0.03 electron. In our tests such counts followed large changes of a gradient, but not always those of about 10%.", "At Sr and Zn, a coarser mesh of k-points may change the gradient by up to a quarter, or by 0.04 × 10²¹ V/m² where it is small.", "The remaining notes are on the crystal's structure and ground state.", "Learned potentials relaxed some other structures of this formula and put them higher, and DFT didn't calculate them, so one may still be lower."]}, "run_times": {"this_property": ["r²SCAN single point with electric field gradients, 2 runs (5 atoms): 23 s (1,600 k-points) and 35 s (3,087 k-points) on 4 vCPUs (AMD EPYC).", "r²SCAN single point (5 atoms, 800 k-points): 19 s on 4 vCPUs (AMD EPYC).", "Together these used 5.1 vCPU-minutes."]}}